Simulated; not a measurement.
{"formula": "Cs2Hg3Sn2S8", "space_group": "P-1", "property": "Seebeck coefficient against doping and temperature", "of": {"carriers": "electrons"}, "method": {"name": "Boltzmann equation at a constant relaxation time, on r²SCAN's bands with spin–orbit coupling and without rVV10", "program": "The DFT code and BoltzTraP2 26.3.1", "known_error": "In our only tests with gaps over 1 eV in r²SCAN, on three oxides and TiCoSb, whose gaps reach 2.2 eV, it fell short of all 14 measured coefficients, typically by a third. Our checks add no k-points between the lines that a note describes, so a value can occasionally be off by several times what they show, above all where many bands cross near an edge, as in a supercell."}, "notes": ["Each mass is that of one parabolic band with as many electrons and the same conductivity or Seebeck coefficient.", "The values without an axis are for grains of all orientations side by side. In so low a symmetry the axes are the conductivity's principal ones, which are found anew at each doping and temperature.", "While one sign of carrier conducts, the coefficient depends on how the relaxation time changes with energy, and not on its length. The second set of values has scattering in proportion to the density of states, which in doped crystals missed measurements by more, nearly always falling short, and sometimes had the wrong sign.", "Doping only moves the Fermi level in the static crystal's bands, which is crude at 10²¹ per cm³. Phonon drag and polarons are left out, and whether the crystal can be so doped or so heated isn't calculated.", "The remaining notes are on the crystal's structure and ground state.", "The gap in r²SCAN+rVV10 is typically 20 to 30% too narrow, by our tests."], "caution": "Some of these results are doubtful; see the notes after them.", "structure": {"cell": {"a": 6.818, "b": 7.895, "c": 9.124, "alpha": 107.66, "beta": 92.71, "gamma": 109.44}, "sites": [["Cs", "2i", 0.3877, 0.5423, 0.7524], ["Hg", "1a", 0, 0, 0], ["Hg", "2i", 0.1652, 0.9135, 0.622], ["Sn", "2i", 0.2432, 0.8328, 0.2379], ["S", "2i", -0.0068, 0.6987, -0.0036], ["S", "2i", 0.1662, 0.6364, 0.3982], ["S", "2i", 0.2272, 0.1362, 0.3842], ["S", "2i", 0.4245, 0.1385, 0.8507]], "relaxed_in": "r²SCAN+rVV10", "starting_structure": "a calculated one from the Materials Project"}, "values": {"net_doping_per_cm3": [1e+18, 1e+19, 1e+20, 1e+21], "seebeck_coefficient_microvolt_per_K": {"300 K": [-360, -175, -52, null], "600 K": [-453, -260, -100, null], "900 K": [-512, -316, -144, null]}, "seebeck_coefficient_with_scattering_by_density_of_states_microvolt_per_K": {"300 K": [-312, -131, -23, null], "600 K": [-397, -205, -51, null], "900 K": [-448, -253, -79, null]}, "seebeck_coefficient_by_axis_microvolt_per_K": {"best conducting": {"300 K": [-359, -174, -50, null], "600 K": [-451, -257, -98, null], "900 K": [-510, -315, -144, null]}, "second": {"300 K": [-360, -175, -53, null], "600 K": [-453, -260, -101, null], "900 K": [-511, -316, -143, null]}, "third": {"300 K": [-363, -177, -54, null], "600 K": [-457, -264, -104, null], "900 K": [-516, -321, -146, null]}}, "conductivity_over_relaxation_time_1e18_per_ohm_m_s": {"300 K": [0.08, 0.78, 6.6, null], "600 K": [0.073, 0.72, 6.2, null], "900 K": [0.066, 0.65, 5.7, null]}, "conductivity_over_relaxation_time_by_axis_1e18_per_ohm_m_s": {"best conducting": {"300 K": [0.12, 1.1, 9.3, null], "600 K": [0.11, 1.0, 8.8, null], "900 K": [0.094, 0.93, 8.1, null]}, "second": {"300 K": [0.073, 0.71, 6.0, null], "600 K": [0.066, 0.65, 5.7, null], "900 K": [0.06, 0.59, 5.2, null]}, "third": {"300 K": [0.051, 0.5, 4.4, null], "600 K": [0.047, 0.47, 4.2, null], "900 K": [0.044, 0.43, 3.9, null]}}, "fermi_level_above_the_conduction_band_bottom_eV": {"300 K": [-0.04, 0.03, 0.2, null], "600 K": [-0.14, -0.02, 0.18, null], "900 K": [-0.27, -0.09, 0.15, null]}, "conductivity_mass_in_electron_masses": {"300 K": [0.35, 0.36, 0.43, null], "600 K": [0.39, 0.39, 0.45, null], "900 K": [0.43, 0.43, 0.49, null]}, "seebeck_mass_in_electron_masses": {"300 K": [0.35, 0.36, 0.38, null], "600 K": [0.36, 0.37, 0.39, null], "900 K": [0.38, 0.39, 0.41, null]}, "highest_power_factor_over_relaxation_time_1e10_W_per_m_K2_s": {"300 K": 2.5, "600 K": 6.6, "900 K": 12}, "doping_at_that_power_factor_per_cm3": {"300 K": 2e+19, "600 K": 5e+19, "900 K": 8e+20}, "seebeck_coefficient_at_that_power_factor_microvolt_per_K": {"300 K": -138, "600 K": -140, "900 K": -69}, "with_a_coefficient_of_at_least_100_microvolt_per_K": {"highest_power_factor_over_relaxation_time_1e10_W_per_m_K2_s": {"900 K": 12}, "doping_at_that_power_factor_per_cm3": {"900 K": 1e+20}, "seebeck_coefficient_at_that_power_factor_microvolt_per_K": {"900 K": -131}}, "gap_of_these_bands_eV": 2.04}, "ground_state": {"method": "r²SCAN+rVV10", "program": "dft", "energy_above_hull_meV_per_atom": 0, "magnetic_order": "none"}, "notes_on_the_results": {"notes": ["The bands have a gap of 2.04 eV, against a gap of 2.04 eV without spin–orbit coupling.", "Within 0.3 eV of their bottom, the conduction bands have minima at Γ (one valley).", "The sums count the calculated bands' states within 1.2 eV of the band edges, with BoltzTraP2's limit on the Fermi function's argument (fd._FD_XMAX) set to 60. For the second set, our script finds the mean squared velocity at each energy in bins of 0.005 meV, on up to eight randomly shifted k-meshes.", "BoltzTraP2 interpolated the bands from 1,387 k-points that symmetry leaves distinct, and misses further points near the edges by about 1 meV. The crystal's lattice planes lie up to 8.6 Å apart, so each k-point near a band edge was put on a line of 16 across the zone, at right angles to those planes. As a check, the sums were repeated with lines of half as many, and with a Fourier series that is smoother from one line to the next, each time with other random shifts. That changes the given tables of Seebeck coefficients and conductivities by 1% or less, with a coefficient's size taken as at least 86 μV/K and at most 500.", "A null Seebeck coefficient at one doping is where the Fermi level would lie over 0.5 eV beyond the gap, which wasn't calculated.", "The highest power factor is sought among the dopings of 10¹⁷ to 10²¹ per cm³ that give the coefficient the carriers' own sign, and leave the Fermi level within 0.5 eV of the gap. At 900 K it is still rising at one of those limits. At 900 K its coefficient is under 100 μV/K in size, so the carriers' own conduction of heat would leave a poor thermoelectric."]}, "run_times": {"this_property": ["r²SCAN single point (15 atoms, 24 k-points): 9 s on 4 vCPUs (AMD EPYC).", "r²SCAN single point (15 atoms, 100 k-points): 10 s on 16 vCPUs (AMD EPYC).", "r²SCAN single point with band energies (15 atoms, 24 k-points, bands at 106 k-points): 18 s on 16 vCPUs (AMD EPYC).", "r²SCAN single point with band energies (15 atoms, 24 k-points, bands at 14 k-points): 12 s on 4 vCPUs (AMD EPYC).", "r²SCAN+SOC single point with band energies, 3 runs (15 atoms, 24 k-points): from 20 s (bands at 51 k-points) to 52 s (bands at 151 k-points) on 16 vCPUs (AMD EPYC), summing to 98 s.", "r²SCAN+SOC single point with band energies, 5 runs (15 atoms, 24 k-points, bands at 232 k-points): 2.5 to 5.2 min each on 16 vCPUs (Intel Xeon), summing to 19 min.", "BoltzTraP2, band interpolation and Boltzmann transport, 3 runs (15 atoms, 14 bands): from 16 s (695 irreducible k-points) to 24 s (1,387 irreducible k-points) on 4 vCPUs (Intel Xeon), summing to 59 s.", "BoltzTraP2, band interpolation and search for valleys (15 atoms, 14 bands, 233 irreducible k-points): 3 s on 4 vCPUs (Intel Xeon).", "Together these used 5.7 vCPU-hours."]}}